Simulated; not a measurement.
{"formula": "C26H32Cl2MnN4O2", "space_group": "P-1", "property": "band gap", "method": {"name": "HSE06, without phonons or spin–orbit coupling", "program": "dft", "known_error": "We have no test on such magnets, and in our tests on 44 magnetic insulators of 3d metals HSE06 missed the measured gap by 0.7 eV on average."}, "notes": ["The least direct gap is taken within one spin.", "Excitations within a partly filled d shell can absorb light far below this gap.", "Coordinates of k are in the reciprocal axes of the conventional cell.", "The remaining notes are on the crystal's structure and ground state.", "r²SCAN+rVV10 can choose the wrong magnetic order, or give one to a crystal that really has none."], "caution": "The crystal's structure or ground state is in some doubt; see the notes after the results.", "values": {"band_gap_eV": 3.93, "gap_type": "between opposite spins", "valence_top_at": "zone-boundary point k = (0, 0.5, −0.5)", "conduction_bottom_at": "zone-boundary point k = (0.5, −0.5, 0)", "least_direct_gap_eV": 4.01, "least_direct_gap_at": "zone-boundary point k = (0, 0.5, −0.5)"}, "structure": {"cell": {"a": 5.495, "b": 9.369, "c": 12.37, "alpha": 105.2, "beta": 91.65, "gamma": 100.6}, "sites": [["N", "2i", 0.1463, 0.7885, 0.0037], ["N", "2i", 0.1829, 0.281, 0.3163], ["H", "2i", -0.0007, 0.2367, 0.3143], ["H", "2i", 0.0422, 0.1041, 0.4495], ["H", "2i", 0.0943, 0.783, 0.081], ["H", "2i", 0.0666, 0.8346, 0.3464], ["H", "2i", 0.0945, 0.6083, 0.46], ["H", "2i", 0.2071, 0.3885, 0.31], ["H", "2i", 0.2334, 0.3969, 0.7042], ["H", "2i", 0.268, 0.1764, 0.1922], ["H", "2i", 0.3355, 0.8148, 0.009], ["H", "2i", 0.304, 0.3799, 0.0118], ["H", "2i", 0.3046, 0.0742, 0.6063], ["H", "2i", 0.3387, 0.8591, 0.2761], ["H", "2i", 0.3905, 0.6469, 0.84], ["H", "2i", 0.3522, 0.5794, 0.6161], ["H", "2i", 0.447, 0.068, 0.1354], ["H", "2i", 0.4631, 0.628, 0.1496], ["Mn", "1a", 0, 0, 0], ["C", "2i", 0.0536, 0.6487, 0.9225], ["C", "2i", 0.1131, 0.4471, 0.765], ["C", "2i", 0.1266, 0.6326, 0.233], ["C", "2i", 0.2024, 0.5871, 0.841], ["C", "2i", 0.1881, 0.4284, 0.0754], ["C", "2i", 0.2326, 0.1658, 0.469], ["C", "2i", 0.2241, 0.7831, 0.3167], ["C", "2i", 0.2762, 0.5671, 0.1525], ["C", "2i", 0.2839, 0.6723, 0.4794], ["C", "2i", 0.327, 0.2647, 0.4066], ["C", "2i", 0.3792, 0.1498, 0.5569], ["C", "2i", 0.3783, 0.7687, 0.4149], ["C", "2i", 0.4276, 0.6561, 0.5678], ["O", "2i", 0.3161, 0.1192, 0.1182], ["Cl", "2i", 0.2588, 0.0409, 0.8401]], "relaxed_in": "r²SCAN+rVV10", "starting_structure": "a measured one from the Crystallography Open Database"}, "ground_state": {"method": "r²SCAN+rVV10", "program": "dft", "energy_above_hull_meV_per_atom": 123, "band_gap_eV": 2.72, "magnetic_order": "ferromagnetic", "kind_of_order_is_decided_in_this_method": false}, "notes_on_the_results": {"notes": ["The valence top is in the majority spin, and the conduction bottom in the other.", "The remaining notes are on the crystal's structure and ground state.", "Its volume ends 7% smaller than in the measured structure from which it began. The calculation leaves out thermal and zero-point expansion.", "The magnetic order is undecided, since the lowest states are too close to rank with confidence."]}, "run_times": {"this_property": ["HSE06 single point with band energies (67 atoms, 18 k-points, bands at 7 k-points, spin-polarised): 93 s on 32 vCPUs (Intel Xeon)."]}}